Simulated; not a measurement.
{"formula": "Ba4Ta2O9", "space_group": "P6_3/m", "property": "band gap under pressure", "method": {"name": "r²SCAN, from cells of slightly less and more volume with the shape and atoms relaxed, at 0 K", "program": "dft", "known_error": "In our tests of r²SCAN on nine mostly stiff crystals without moments, the gap's dE/d ln V was on average 1.0 eV from the measured one and its dE/dP 7 meV per GPa, though a soft crystal's error per GPa can be many times that."}, "notes": ["The slopes leave out spin–orbit coupling, which can change them.", "The remaining notes are on the crystal's structure and ground state.", "In a wide-gap oxide of Ti, V, Nb, Ta, Mo or W, the gap in r²SCAN is typically 0 to 15% below the measured edge of absorption, by our tests."], "caution": "Some of these results are doubtful; see the notes after them.", "structure": {"cell": {"a": 6.095, "c": 16.527}, "sites": [["Ba", "2a", 0, 0, 0.25], ["Ba", "2b", 0, 0, 0], ["Ba", "4f", "1/3", "2/3", 0.1336], ["Ta", "4f", "1/3", "2/3", 0.6596], ["O", "6h", 0.4738, 0.046, 0.25], ["O", "12i", 0.109, 0.3562, 0.6084]], "relaxed_in": "r²SCAN", "starting_structure": "a calculated one from the Materials Project"}, "values": {"gap_slope_with_pressure_meV_per_GPa": null, "gap_slope_with_log_volume_eV": null, "least_direct_gap_slope_with_log_volume_eV": null, "hydrostatic_bulk_modulus_GPa": 81.2}, "ground_state": {"method": "r²SCAN", "program": "dft", "energy_above_hull_meV_per_atom": 0, "band_gap_eV": 4.59, "band_gap_with_spin_orbit_eV": 4.58, "magnetic_order": "none"}, "notes_on_the_results": {"notes": ["With 2% less and more volume (steps of 0.02 in ln V), and the shape and atoms relaxed, the pressure changes by +1.71 and −1.54 GPa, which is a bulk modulus of 81.2 GPa. Each 1% of volume changes a by 0.25% and c by 0.50%.", "The r²SCAN gap changes by +35 meV when squeezed and by −54 meV when stretched. Those make no single slope. The squeezed side alone gives a dE/d ln V of −1.75 eV and the stretched side −2.69, and neither counts as a result.", "The least direct gap changes by +35 meV when squeezed and by −50 meV when stretched. Those make no single slope. The squeezed side alone gives a dE/d ln V of −1.75 eV and the stretched side −2.49, and neither counts as a result."]}, "run_times": {"this_property": ["r²SCAN relaxation in a fixed cell, 5 runs (30 atoms, 108 k-points): from 18 s to 51 s (both of those: 3 steps) on 16 vCPUs (AMD EPYC), summing to 2.9 min.", "r²SCAN single point with band energies, 3 runs (30 atoms, 32 k-points, bands at 24 k-points): 20 to 25 s each on 16 vCPUs (AMD EPYC), summing to 69 s.", "Together these used 64 vCPU-minutes."]}}